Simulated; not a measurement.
{"series": "Atoms on a site of Mo, beside P on a site of Se, in monolayer MoSe₂", "what_changes": "what is put in", "about": "These values are gathered from the members' own records, and the series may have further members that aren't given here. A pair of members is compared in the methods that have both. The methods disagree on it if two put it in opposite orders, each by more than any stated margin, and it's otherwise too close to tell if one is within that margin. Signs are counted likewise. A percentage is null where the mean size is within the margin. Agreement between methods doesn't show that they're right.", "quantities": [{"quantity": "the neutral defect's formation energy, with every element from its own phase, in eV", "methods_and_checks": ["Plane-wave DFT, of single defects or pairs in free-standing monolayers, in cells of 72 to 252 sites at Γ, with no spin–orbit coupling. Each charge's lowest shape and spin was searched for, and charged cells are corrected to a lone defect. HSE06, r²SCAN+rVV10 and rev-vdW-DF2 are relaxed on their own lattices. The screened hybrid, whose exact exchange follows the sheet's screening, is a single point on HSE06's structure. X_Y is X on a site of Y, v a vacancy, ad an adatom and i an interstitial. The levels missed their lab check, by about 15% of the gap against 12 that were measured on substrates, and ordered those no better than chance. HSE06's type of doping was right in 24 of 26 cases. No formation energy was checked against a measurement."], "members": [{"member": "V_Mo–P_Se", "note": "Its reservoir is a metal that HSE06 suits poorly.", "HSE06": 1.59, "r²SCAN+rVV10": 1.59, "rev-vdW-DF2": 1.51}, {"member": "Nb_Mo–P_Se", "HSE06": 1.12, "r²SCAN+rVV10": 1.07, "rev-vdW-DF2": 1.06}, {"member": "Re_Mo–P_Se", "note": "Its reservoir is a metal that HSE06 suits poorly.", "HSE06": 1.74, "r²SCAN+rVV10": 1.89, "rev-vdW-DF2": 1.71}], "agreement": {"margin": 0.1, "all methods": {"on_each_member's_sign": {"agree": 3, "disagree": 0}, "on_each_pair's_order": {"agree": 3, "disagree": 0}}, "r²SCAN+rVV10 against HSE06": {"on_each_member's_sign": {"agree": 3, "disagree": 0}, "on_each_pair's_order": {"agree": 3, "disagree": 0}, "mean_difference": 0.0333, "mean_absolute_difference_as_percent_of_the_mean_size": 4.5, "mean_absolute_difference_in_changes_between_members_as_percent_of_their_mean_size": 32.3}, "rev-vdW-DF2 against HSE06": {"on_each_member's_sign": {"agree": 3, "disagree": 0}, "on_each_pair's_order": {"agree": 3, "disagree": 0}, "mean_difference": -0.0567, "mean_absolute_difference_as_percent_of_the_mean_size": 3.8, "mean_absolute_difference_in_changes_between_members_as_percent_of_their_mean_size": 8.1}}}, {"quantity": "the (+1/0) level, in eV above the middle of each method's own gap", "methods_and_checks": ["Plane-wave DFT, of single defects or pairs in free-standing monolayers, in cells of 72 to 252 sites at Γ, with no spin–orbit coupling. Each charge's lowest shape and spin was searched for, and charged cells are corrected to a lone defect. HSE06, r²SCAN+rVV10 and rev-vdW-DF2 are relaxed on their own lattices. The screened hybrid, whose exact exchange follows the sheet's screening, is a single point on HSE06's structure. X_Y is X on a site of Y, v a vacancy, ad an adatom and i an interstitial. The levels missed their lab check, by about 15% of the gap against 12 that were measured on substrates, and ordered those no better than chance. HSE06's type of doping was right in 24 of 26 cases. No formation energy was checked against a measurement."], "members": [{"member": "V_Mo–P_Se", "note": "HSE06's gap is 1.98 eV.", "HSE06": -1.07, "screened hybrid": -1.04, "r²SCAN+rVV10": -0.98, "rev-vdW-DF2": -0.98}, {"member": "Nb_Mo–P_Se", "note": "HSE06's gap is 1.98 eV.", "HSE06": -1.15, "screened hybrid": -1.11}, {"member": "Re_Mo–P_Se", "note": "HSE06's gap is 1.98 eV.", "HSE06": -1.18, "screened hybrid": -1.13, "r²SCAN+rVV10": -1.08}], "agreement": {"margin": 0.1, "all methods": {"on_each_member's_sign": {"agree": 3, "disagree": 0}, "on_each_pair's_order": {"agree": 0, "disagree": 0, "too_close_to_tell": 3}}, "screened hybrid against HSE06": {"on_each_member's_sign": {"agree": 3, "disagree": 0}, "on_each_pair's_order": {"agree": 0, "disagree": 0, "too_close_to_tell": 3}, "mean_difference": 0.04, "mean_absolute_difference_as_percent_of_the_mean_size": 3.5, "mean_absolute_difference_in_changes_between_members_as_percent_of_their_mean_size": null}, "r²SCAN+rVV10 against HSE06": {"on_each_member's_sign": {"agree": 2, "disagree": 0}, "on_each_pair's_order": {"agree": 0, "disagree": 0, "too_close_to_tell": 1}, "mean_difference": 0.095, "mean_absolute_difference_as_percent_of_the_mean_size": 8.4, "mean_absolute_difference_in_changes_between_members_as_percent_of_their_mean_size": 9.1}}}, {"quantity": "the (0/-1) level, in eV above the middle of each method's own gap", "methods_and_checks": ["Plane-wave DFT, of single defects or pairs in free-standing monolayers, in cells of 72 to 252 sites at Γ, with no spin–orbit coupling. Each charge's lowest shape and spin was searched for, and charged cells are corrected to a lone defect. HSE06, r²SCAN+rVV10 and rev-vdW-DF2 are relaxed on their own lattices. The screened hybrid, whose exact exchange follows the sheet's screening, is a single point on HSE06's structure. X_Y is X on a site of Y, v a vacancy, ad an adatom and i an interstitial. The levels missed their lab check, by about 15% of the gap against 12 that were measured on substrates, and ordered those no better than chance. HSE06's type of doping was right in 24 of 26 cases. No formation energy was checked against a measurement."], "members": [{"member": "V_Mo–P_Se", "note": "HSE06's gap is 1.98 eV.", "HSE06": -0.2, "screened hybrid": -0.24, "r²SCAN+rVV10": -0.18, "rev-vdW-DF2": -0.18}, {"member": "Nb_Mo–P_Se", "note": "HSE06's gap is 1.98 eV.", "HSE06": -0.38, "screened hybrid": -0.34, "r²SCAN+rVV10": -0.28, "rev-vdW-DF2": -0.26}, {"member": "Re_Mo–P_Se", "note": "HSE06's gap is 1.98 eV. In HSE06 and the screened hybrid the perfect sheet's own level for trapped electrons is deeper than this one or within 0.2 eV of it, so in this step the defect holds them little better, if at all.", "HSE06": 1.08, "screened hybrid": 1.1}], "agreement": {"margin": 0.1, "all methods": {"on_each_member's_sign": {"agree": 3, "disagree": 0}, "on_each_pair's_order": {"agree": 2, "disagree": 0, "too_close_to_tell": 1}}, "screened hybrid against HSE06": {"on_each_member's_sign": {"agree": 3, "disagree": 0}, "on_each_pair's_order": {"agree": 2, "disagree": 0, "too_close_to_tell": 1}, "mean_difference": 0.00667, "mean_absolute_difference_as_percent_of_the_mean_size": 6.0, "mean_absolute_difference_in_changes_between_members_as_percent_of_their_mean_size": 5.5}, "r²SCAN+rVV10 against HSE06": {"on_each_member's_sign": {"agree": 2, "disagree": 0}, "on_each_pair's_order": {"agree": 0, "disagree": 0, "too_close_to_tell": 1}, "mean_difference": 0.06, "mean_absolute_difference_as_percent_of_the_mean_size": 20.7, "mean_absolute_difference_in_changes_between_members_as_percent_of_their_mean_size": 44.4}, "rev-vdW-DF2 against HSE06": {"on_each_member's_sign": {"agree": 2, "disagree": 0}, "on_each_pair's_order": {"agree": 0, "disagree": 0, "too_close_to_tell": 1}, "mean_difference": 0.07, "mean_absolute_difference_as_percent_of_the_mean_size": 24.1, "mean_absolute_difference_in_changes_between_members_as_percent_of_their_mean_size": 55.6}}}]}